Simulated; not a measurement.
{"property": "hyperfine couplings of a paramagnetic defect, as ESR and ENDOR would see them", "host": "β-Ga₂O₃", "formula": "Ga2O3", "defect": "K on a site of Ga", "symbol": "K_Ga", "charge": 1, "spin_S": "1/2", "lies_on": "site 2 of Ga's 2 kinds (6 O at a mean 2.00 Å in the crystal)", "method": "Every coupling is calculated by DFT, and not measured, in the plane-wave PAW program VASP 6.6.1 (a patched build), with the tensors as in Szász, Hornos, Marsman and Gali (Phys. Rev. B 88, 075202). Each is under its method's name: the screened hybrid HSE06; DD-PBE0, an unscreened hybrid with a share of 1/ε∞ = 0.265 of exact exchange (with ε∞ from r²SCAN in our DFT code); the meta-GGA r²SCAN; or the GGA PBEsol. With less exact exchange a trapped carrier tends to spread further. The cell has 170 sites, on r²SCAN's lattice from our DFT code, with the Γ point alone, a cutoff of 405 eV and the PAW files Ga_d_GW, K_sv and O. The starting structure and the spin came from an earlier search over sites, shapes and spins, in r²SCAN and HSE06 in our DFT code. Further HSE06 relaxations in that program led to a lower state, which is the one used here. HSE06 relaxed it at that spin, aiming at forces under 0.05 eV/Å. Each method was then made self-consistent at that one structure and spin, from HSE06's orbitals. The contact term includes VASP's perturbative term for the core's polarisation at O, which VASP finds with a GGA's potential in every method. It leaves out the frozen core's polarisation at Ga and K. The calculation is scalar-relativistic, with no spin–orbit coupling, and so has no g shift and no orbital term. It has no vibrations either. Nuclear spins, moments and abundances are from EasySpin's table, after Stone (IAEA INDC(NDS)-0658 and 0650).", "lab_check": "For nuclei other than transition-metal guests' own, the method passed its check against 73 measured couplings of 45 centres: HSE06's median error in a coupling's size was 7%, with 65 within 30%. DD-PBE0's was 7%, r²SCAN's 10% and PBEsol's 19%. HSE06's median error in 16 measured quadrupole couplings' sizes was 8%, and 58 of 71 centres had the point group of their source's model. Signs weren't checked, and many of the measured values were read from abstracts or from others' tables. Another 8 measured centres have no finished calculation.", "known_error": "In tests in HSE06 on a few centres, the largest coupling of the atom with the most spin changed by up to 7% in a cell twice as large (5 centres, in SiC, AlN, Si₃N₄ and HfO₂), by up to 3% with a higher cutoff and finer grids (9 centres), and by under 1% when relaxed further (10). In the first two of those tests, weaker couplings changed by up to 11% and 6%. All of those were at the Γ point. For five more centres in smaller cells of InGaZnO₄, In₂O₃ and ZnO, three of them at a mean-value point, the higher cutoff and finer grids changed none by over 4%. In narrower gaps the spin reaches further, and the errors are larger: for Se⁺ in Si, in PBEsol, 512 sites on a mesh changed the nearest Si's coupling by about 20%, and a weaker one by over a factor of two. Each PAW file was tested on a few small radicals or free ions, against all-electron X2C in PySCF in the same functional, with the coupling's operator by our own code. Each isotope below has VASP's error in a for the worst test with s-like spin, and for the worst with pure p or d spin, whose a comes from polarisation alone, where there was such a test. Those errors are percentages of the all-electron HSE06 value, and a positive one lies on the side away from zero. With p or d spin, much of r²SCAN's and PBEsol's difference from HSE06 in a is this error in the core's treatment, so b and the atoms' spins compare the functionals more fairly. The field gradients weren't tested in that way. Quadrupole couplings of B, Zn, Ga, Ge and In may be somewhat off. Searching 47 defects again, with three times the random moves, found a state that was over 0.1 eV lower at 5 of their 154 stable charges (3%), all in oxides.", "definitions": "Couplings are for H = S·A·I, with the state's whole spin S, and include the sign of the isotope's magnetic moment. The isotropic part a is the contact term. The axial part b is half of the dipolar principal value of largest size, so an axial tensor has a + 2b along its axis and a − b across it. At g = 2, 28.0 MHz splits a line by 1 mT. Vzz is the electric field gradient's principal value of largest size, and η is |Vxx − Vyy|/|Vzz|. In the methods other than HSE06, b and Vzz are from the principal values whose axes lie nearest to HSE06's. An atom's spin is the net spin, in electrons, of all the space that is nearer to it than to any other atom, so a vacancy's is shared among its neighbours. The parts by angular momentum are those within its PAW sphere, which misses much of a diffuse orbital and can take in some of a neighbour's. Places are in Å from the defect's middle. They and the axes are in the Cartesian frame of the primitive cell below. A small v is a vacancy.", "structure_in_HSE06": {"in_words": "One O lies between the sites, with 1 O at 1.46 Å, 1 Ga at 1.94 Å and 1 K at 2.53 Å. One K lies 0.48 Å from a 6-fold site of Ga, with 7 O at 2.30 to 2.84 Å. A 3-fold site of O is empty, 1.07 Å from the O and 1.56 Å from the K. Those two atoms are 2.53 Å apart. Of the host's other atoms, these have drawn apart: Ga–O from 1.94 to 2.71 Å. A host's atom between the sites, with an empty site beside it, has sometimes just swung aside, with its bonds whole.", "atoms_as_element_x_y_z_spin": ["O 0.53 -0.87 -0.61 0.00", "K -0.39 1.12 0.66 0.02", "O 1.82 -1.41 -1.02 0.00", "Ga -0.59 -0.33 -2.10 0.00", "Ga -0.53 -1.96 1.31 0.00", "O -2.69 1.27 0.76 0.00", "O 0.17 3.22 -0.34 0.84", "O 1.65 1.25 1.94 0.00", "O -0.62 -0.49 2.56 0.00", "O -0.62 2.97 2.52 0.01", "O -0.18 -3.36 0.02 0.00", "Ga 2.74 -1.74 0.66 0.00"]}, "spin_on_all_atoms_by_element": {"HSE06": {"Ga": -0.01, "K": 0.02, "O": 1.0}, "DD-PBE0": {"Ga": -0.01, "K": 0.02, "O": 1.0}, "r²SCAN": {"Ga": -0.01, "K": 0.02, "O": 1.0}, "PBEsol": {"Ga": -0.01, "K": 0.01, "O": 0.99}}, "isotopes": {"³⁹K": {"I": "3/2", "γ/2π_MHz/T": 1.989, "Q_barn": 0.0585, "natural_abundance_percent": 93.2581, "tests_on_radicals": {"with s-like spin": {"all_electron_a_in_HSE06_MHz": 217, "VASP's_error_percent": {"HSE06": -9, "r²SCAN": -9, "PBEsol": -7}}}}, "¹⁷O": {"I": "5/2", "γ/2π_MHz/T": -5.774, "Q_barn": -0.0256, "natural_abundance_percent": 0.038, "tests_on_radicals": {"with s-like spin": {"all_electron_a_in_HSE06_MHz": -275, "VASP's_error_percent": {"HSE06": 3, "r²SCAN": 15, "PBEsol": 6}}, "with pure p spin": {"all_electron_a_in_HSE06_MHz": -58.8, "VASP's_error_percent": {"HSE06": 5, "r²SCAN": 69, "PBEsol": 19}}, "VASP's_error_in_b_in_HSE06_percent": 2}}, "⁶⁹Ga": {"I": "3/2", "γ/2π_MHz/T": 10.248, "Q_barn": 0.171, "natural_abundance_percent": 60.108, "tests_on_radicals": {"with s-like spin": {"all_electron_a_in_HSE06_MHz": 1783, "VASP's_error_percent": {"HSE06": -1, "r²SCAN": -3, "PBEsol": 0}}, "with pure p spin": {"all_electron_a_in_HSE06_MHz": -310, "VASP's_error_percent": {"HSE06": 22, "r²SCAN": 31, "PBEsol": 5}}, "VASP's_error_in_b_in_HSE06_percent": -2}}}, "about_the_shells": "No symmetry was imposed on the runs. The approximate point group has those of the crystal's operations that keep the nearby atoms within 0.07 Å (0.2 Å in a flexible network, if its bonds match), and the main spins and their couplings within 15%, in HSE06 or on a mesh if one was run. Spins and tensors are averaged over it, since the supercell and its k-point often have less symmetry than the defect. Where they split like nuclei by more than that, the group found is too low. A shell is the nuclei of one element that lie about as far from the defect's middle and whose principal values match within about 5% of the largest, by symmetry or by chance. Its values are their mean, and its place, neighbours and axis are those of one of them. Only the defect's own atoms, those with the most spin and the most strongly coupled are given, and none that lies nearly as close to the defect's image in the next cell. The values are for one frozen structure, whose spin can be gathered on fewer atoms than ESR finds. A real centre that hops or tunnels between like distortions shows their average, and one on another of the host's sites may differ.", "approximate_point_group": "C1", "shells": [{"nucleus": "³⁹K", "count": 1, "role": "the defect's own", "place_Å": "-0.39 1.12 0.66", "from_the_nearest_atom_with_the_most_spin_Å": 2.39, "neighbours": "7 O at 2.30 to 2.84 Å", "spin_on_each_atom": {"HSE06": 0.018, "DD-PBE0": 0.018, "r²SCAN": 0.017, "PBEsol": 0.015}, "spin_in_its_sphere_in_HSE06": {"s": 0.001, "p": 0.01, "d": 0.002}, "isotropic_a_MHz": {"HSE06": 7.64, "DD-PBE0": 7.93, "r²SCAN": 6.13, "PBEsol": 2.41}, "axial_b_MHz": {"HSE06": 3.14, "DD-PBE0": 3.15, "r²SCAN": 3.1, "PBEsol": 2.74}, "principal_values_in_HSE06_MHz": [13.9, 4.53, 4.48], "axis_of_b_in_HSE06": "0.14 0.88 -0.46", "quadrupole_coupling_eQVzz/h_MHz": {"HSE06": -7.99, "DD-PBE0": -8.04, "r²SCAN": -7.61, "PBEsol": -7.08}, "η_in_HSE06": 0.48}, {"nucleus": "¹⁷O", "count": 1, "role": "the defect's own", "place_Å": "0.53 -0.87 -0.61", "from_the_nearest_atom_with_the_most_spin_Å": 4.11, "neighbours": "1 O at 1.46 Å, 1 Ga at 1.94 Å and 1 K at 2.53 Å", "spin_on_each_atom": {"HSE06": 0.0, "DD-PBE0": 0.0, "r²SCAN": 0.0, "PBEsol": 0.002}, "isotropic_a_MHz": {"HSE06": -0.01, "DD-PBE0": -0.01, "r²SCAN": 0.0, "PBEsol": -0.06}, "core's_part_of_a_in_HSE06_MHz": 0.03, "axial_b_MHz": {"HSE06": -0.12, "DD-PBE0": -0.12, "r²SCAN": -0.12, "PBEsol": -0.29}, "principal_values_in_HSE06_MHz": [-0.24, 0.16, 0.07], "axis_of_b_in_HSE06": "-0.10 0.98 0.18", "quadrupole_coupling_eQVzz/h_MHz": {"HSE06": -19.6, "DD-PBE0": -19.7, "r²SCAN": -19.5, "PBEsol": -18.6}, "η_in_HSE06": 0.38}, {"nucleus": "¹⁷O", "count": 1, "role": "the one with the most spin in HSE06", "place_Å": "0.17 3.22 -0.34", "neighbours": "2 Ga at 1.90 to 2.07 Å and 1 K at 2.39 Å", "spin_on_each_atom": {"HSE06": 0.837, "DD-PBE0": 0.847, "r²SCAN": 0.76, "PBEsol": 0.587}, "spin_in_its_sphere_in_HSE06": {"s": 0.014, "p": 0.677}, "isotropic_a_MHz": {"HSE06": -63.3, "DD-PBE0": -64.3, "r²SCAN": -107, "PBEsol": -36.3}, "core's_part_of_a_in_HSE06_MHz": 107, "axial_b_MHz": {"HSE06": -126, "DD-PBE0": -127, "r²SCAN": -115, "PBEsol": -86.6}, "principal_values_in_HSE06_MHz": [-315, 63.5, 61.1], "axis_of_b_in_HSE06": "0.63 0.68 -0.37", "quadrupole_coupling_eQVzz/h_MHz": {"HSE06": -13.3, "DD-PBE0": -13.5, "r²SCAN": -11.7, "PBEsol": -7.67}, "η_in_HSE06": 0.58}, {"nucleus": "¹⁷O", "count": 1, "place_Å": "2.23 4.31 -1.27", "from_the_nearest_atom_with_the_most_spin_Å": 2.51, "neighbours": "3 Ga at 1.85 to 1.97 Å", "spin_on_each_atom": {"HSE06": 0.123, "DD-PBE0": 0.116, "r²SCAN": 0.165, "PBEsol": 0.188}, "spin_in_its_sphere_in_HSE06": {"s": 0.005, "p": 0.11}, "isotropic_a_MHz": {"HSE06": -35.6, "DD-PBE0": -35.6, "r²SCAN": -43.3, "PBEsol": -27.5}, "core's_part_of_a_in_HSE06_MHz": 17.9, "axial_b_MHz": {"HSE06": -21.4, "DD-PBE0": -20.2, "r²SCAN": -27.6, "PBEsol": -29.7}, "principal_values_in_HSE06_MHz": [-78.3, -14.4, -14.1], "axis_of_b_in_HSE06": "0.92 0.27 -0.27", "quadrupole_coupling_eQVzz/h_MHz": {"HSE06": 3.23, "DD-PBE0": 3.32, "r²SCAN": 2.64, "PBEsol": 2.44}, "η_in_HSE06": 0.69}, {"nucleus": "⁶⁹Ga", "count": 1, "place_Å": "-0.62 2.84 -2.02", "from_the_nearest_atom_with_the_most_spin_Å": 1.9, "neighbours": "4 O at 1.81 to 1.90 Å", "spin_on_each_atom": {"HSE06": -0.004, "DD-PBE0": -0.004, "r²SCAN": -0.005, "PBEsol": -0.002}, "spin_in_its_sphere_in_HSE06": {"s": -0.004, "p": -0.009, "d": 0.005}, "isotropic_a_MHz": {"HSE06": -71.1, "DD-PBE0": -70.8, "r²SCAN": -73.2, "PBEsol": -62.5}, "axial_b_MHz": {"HSE06": -1.69, "DD-PBE0": -1.71, "r²SCAN": -1.77, "PBEsol": -1.72}, "principal_values_in_HSE06_MHz": [-74.5, -71.1, -67.8], "quadrupole_coupling_eQVzz/h_MHz": {"HSE06": 26.0, "DD-PBE0": 26.3, "r²SCAN": 23.2, "PBEsol": 19.3}, "η_in_HSE06": 0.61}, {"nucleus": "⁶⁹Ga", "count": 1, "place_Å": "-0.52 4.41 1.21", "from_the_nearest_atom_with_the_most_spin_Å": 2.07, "neighbours": "6 O at 1.94 to 2.07 Å", "spin_on_each_atom": {"HSE06": -0.004, "DD-PBE0": -0.004, "r²SCAN": -0.005, "PBEsol": -0.004}, "spin_in_its_sphere_in_HSE06": {"s": -0.002, "p": -0.005}, "isotropic_a_MHz": {"HSE06": -36.4, "DD-PBE0": -35.8, "r²SCAN": -37.3, "PBEsol": -36.4}, "axial_b_MHz": {"HSE06": 0.28, "DD-PBE0": 0.28, "r²SCAN": 0.39, "PBEsol": 0.34}, "principal_values_in_HSE06_MHz": [-36.9, -36.4, -35.8], "quadrupole_coupling_eQVzz/h_MHz": {"HSE06": 20.1, "DD-PBE0": 20.4, "r²SCAN": 18.1, "PBEsol": 15.2}, "η_in_HSE06": 0.91}, {"nucleus": "⁶⁹Ga", "count": 1, "place_Å": "2.74 4.33 0.50", "from_the_nearest_atom_with_the_most_spin_Å": 2.93, "neighbours": "4 O at 1.83 to 1.85 Å", "spin_on_each_atom": {"HSE06": -0.003, "DD-PBE0": -0.003, "r²SCAN": -0.003, "PBEsol": -0.002}, "spin_in_its_sphere_in_HSE06": {"s": -0.001, "p": -0.002}, "isotropic_a_MHz": {"HSE06": -14.1, "DD-PBE0": -13.4, "r²SCAN": -20.0, "PBEsol": -21.2}, "axial_b_MHz": {"HSE06": 0.42, "DD-PBE0": 0.42, "r²SCAN": 0.56, "PBEsol": 0.57}, "principal_values_in_HSE06_MHz": [-14.9, -14.1, -13.2], "quadrupole_coupling_eQVzz/h_MHz": {"HSE06": 11.6, "DD-PBE0": 11.6, "r²SCAN": 11.6, "PBEsol": 11.9}, "η_in_HSE06": 0.82}, {"nucleus": "⁶⁹Ga", "count": 1, "place_Å": "2.63 2.82 -2.45", "from_the_nearest_atom_with_the_most_spin_Å": 3.27, "neighbours": "6 O at 1.93 to 2.09 Å", "spin_on_each_atom": {"HSE06": -0.001, "DD-PBE0": -0.001, "r²SCAN": -0.002, "PBEsol": -0.001}, "spin_in_its_sphere_in_HSE06": {"s": -0.001, "p": -0.001}, "isotropic_a_MHz": {"HSE06": -12.5, "DD-PBE0": -12.0, "r²SCAN": -18.0, "PBEsol": -18.4}, "axial_b_MHz": {"HSE06": 0.39, "DD-PBE0": 0.39, "r²SCAN": 0.4, "PBEsol": 0.3}, "principal_values_in_HSE06_MHz": [-13.0, -12.8, -11.8], "axis_of_b_in_HSE06": "0.84 0.06 -0.55", "quadrupole_coupling_eQVzz/h_MHz": {"HSE06": 9.63, "DD-PBE0": 9.62, "r²SCAN": 9.6, "PBEsol": 9.7}, "η_in_HSE06": 0.35}], "agreement_between_methods": {"about": "Each is against HSE06. The overlap is 1 − Σ|s − s′|/Σ(|s| + |s′|) over all atoms, and is 1 where their spins are the same. The counts and the mean are over the shells above that have a principal value of 5 MHz or more in HSE06, and the mean is of the changes' sizes, in the principal value whose axis lies nearest to that of HSE06's largest. DD-PBE0 has nearly HSE06's share of exact exchange in this host, so their agreement is little test.", "DD-PBE0": {"overlap_of_the_atoms'_spins": 0.99, "shells_with_the_same_sign_of_a": "7 of 7", "same_strongest_shell": true, "mean_change_in_the_largest_principal_value_percent": 2}, "r²SCAN": {"overlap_of_the_atoms'_spins": 0.92, "shells_with_the_same_sign_of_a": "7 of 7", "same_strongest_shell": true, "mean_change_in_the_largest_principal_value_percent": 19}, "PBEsol": {"overlap_of_the_atoms'_spins": 0.75, "shells_with_the_same_sign_of_a": "7 of 7", "same_strongest_shell": true, "mean_change_in_the_largest_principal_value_percent": 27}}, "host_crystal": {"space_group": "C2/m", "primitive_cell_Å": ["0.0000 3.0398 0.0000", "-1.3888 0.0000 5.6410", "6.1283 -1.5199 0.0022"], "supercell_matrix": [[-2, -2, -1], [-4, 1, 0], [1, -1, -2]], "nearest_image_Å": 12.6}, "run_times": ["a rough start in PBEsol or PBEsol+U, an HSE06 relaxation, and the couplings in HSE06 and then in the three other methods, in VASP (170 atoms): 8,676 s on 32 vCPUs (AMD EPYC)."]}